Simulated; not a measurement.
{"material": "amorphous B₅₈Al₄₂ oxide", "family": "silicate glasses and oxynitrides", "design": {"base": "B", "second": "Al", "second_percent": 42, "third": null, "third_percent": 0, "fourth": null, "fourth_percent": 0, "nitrogen": 0}, "nominal_atomic_percent": {"Al": 16.8, "B": 23.2, "O": 60.0}, "method": "One cell of this glass, which learned potentials quenched from the melt and DFT then relaxed. One cell's values scatter about the glass's. Springs kept the hot anions from pairing. So fast a quench leaves more disorder than a real glass has, and the composition may really crystallise or unmix. VASP then calculated the cells in r²SCAN+rVV10 at one k-point, without spin. A cell counts as relaxed if no force is over 0.15 eV/Å. A learned potential proposes how the ions follow a strain or a field, and directions in which it slides are pinned. That can leave one cell's modulus a fifth too high. The moduli are Voigt's averages, an upper bound. Neighbours are counted within 1.32 times the cation's usual distance to its three nearest anions, and their means are over the cations. The mean bond length averages each kind of bond's median. The formation energy is from the elements' crystals and molecules, whose runs had their own cutoff and k-meshes, with no correction. The electrons' responses are plain r²SCAN's. The spectrum is of independent electrons on a finer mesh, with the empty bands raised by HSE06's shift. Tauc's line is fitted where α is 30,000 to 200,000 per cm, and no gap is given where it ends well below the cells' lowest transitions. The index is at 633 nm, from ε∞ in a finite field, with that spectrum's dispersion.", "check_against_measurements": {"summary": "Against measurements on dense films and bulk glasses of oxides and oxynitrides, this method's mean error, and its root-mean-square error in a change, were: density 1% low and 5% (45 cases); Young's modulus 18% low and 21% (29 cases); index 1% high and 3% (34 cases); dielectric constant κ 3% low and 37% (76 cases); Tauc gap 13% low and 23% (31 cases, and 1 with no value). Over amorphous materials of all sorts, they were 1% high and 2% for 50 bond lengths, and 1% high and 13% for 53 coordination numbers. No formation energy or thermal conductivity was compared.", "properties": {"density": {"bar": "met", "least_change_taken_as_resolved": "12%"}, "Young's modulus": {"bar": "missed, with an error in a change of 21% (23% among films), against a bar of 11% and 64% for predicting no change", "least_change_taken_as_resolved": "26%"}, "refractive index": {"bar": "missed, with an error in a change of 4.1% among films, against a bar of 3.5% and 19% for predicting no change", "least_change_taken_as_resolved": "7%"}, "dielectric constant κ": {"bar": "missed, with an error in a change of 37% (45% among films), against a bar of 15% and 90% for predicting no change", "least_change_taken_as_resolved": "57%"}, "Tauc gap": {"bar": "missed, with an error in a change of 23%, against a bar of 9% and 39% for predicting no change", "least_change_taken_as_resolved": "26%"}, "mean bond length": {"bar": "missed, with an error in a change of 2.7% among films, against a bar of 2% and 22% for predicting no change", "least_change_taken_as_resolved": "4%"}, "mean coordination number": {"bar": "missed, with an error in a change of 13% (15% among films), against a bar of 10% and 69% for predicting no change", "least_change_taken_as_resolved": "17%"}}}, "atoms_in_the_cell": {"Al": 17, "B": 23, "O": 60}, "density_g_per_cm3": 2.382, "youngs_modulus_gpa": 66.722, "mean_coordination": 3.65, "mean_bond_length_angstrom": 1.59, "formation_energy_ev_per_atom": -2.785, "bulk_modulus_gpa": 36.908, "shear_modulus_gpa": 27.831, "failures": [], "structure_from_the_learned_potential": {"cubic_cell_side_angstrom": 10.51, "positions_angstrom": {"Al": [[1.178, 7.16, 1.202], [3.447, 0.536, 4.771], [10.145, 4.039, 0.151], [8.833, 5.162, 5.556], [6.516, 6.378, 0.027], [8.813, 8.445, 5.591], [8.591, 0.923, 4.119], [7.307, 0.3, 9.038], [4.6, 3.494, 5.919], [8.842, 8.632, 0.33], [4.709, 3.783, 0.667], [10.221, 9.851, 8.405], [3.862, 8.084, 1.832], [4.679, 0.635, 0.692], [2.937, 9.773, 9.018], [1.159, 4.553, 4.378], [1.503, 10.116, 0.646]], "B": [[3.872, 1.173, 7.387], [1.889, 4.035, 6.773], [10.156, 3.807, 7.761], [10.141, 0.317, 1.918], [2.944, 5.351, 2.223], [1.001, 2.046, 4.712], [9.934, 0.669, 5.995], [6.553, 9.115, 6.882], [9.642, 7.147, 7.436], [6.742, 3.939, 3.97], [7.408, 4.171, 1.462], [0.878, 2.367, 2.099], [3.724, 8.075, 4.606], [6.521, 4.563, 7.631], [3.736, 3.299, 8.541], [6.318, 9.602, 1.026], [8.079, 3.224, 8.952], [3.148, 5.889, 5.6], [5.838, 6.897, 7.801], [10.023, 6.731, 3.564], [5.714, 1.73, 3.948], [4.498, 7.418, 9.809], [10.46, 6.557, 9.686]], "O": [[10.449, 6.748, 2.31], [4.036, 1.954, 8.511], [5.899, 3.546, 7.081], [0.462, 5.551, 10.429], [7.485, 9.142, 1.408], [4.131, 5.046, 5.289], [9.194, 10.215, 5.313], [6.313, 4.8, 0.794], [7.124, 8.679, 5.756], [1.751, 0.921, 4.667], [3.714, 9.388, 4.867], [6.131, 10.346, 10.315], [6.921, 1.158, 4.097], [5.746, 8.211, 7.593], [10.019, 1.757, 5.092], [10.194, 9.712, 1.171], [7.994, 7.145, 10.339], [6.403, 5.88, 7.149], [0.034, 7.772, 10.304], [3.814, 4.373, 1.994], [9.372, 3.988, 6.699], [3.97, 4.062, 9.598], [5.231, 2.193, 0.907], [1.186, 9.899, 9.347], [3.231, 3.781, 7.293], [5.059, 9.644, 1.676], [3.119, 0.223, 0.033], [0.769, 3.097, 1.012], [5.041, 7.369, 0.577], [5.672, 3.122, 4.397], [3.189, 7.236, 5.582], [8.881, 6.703, 6.41], [1.483, 3.195, 5.528], [2.13, 5.383, 3.295], [3.456, 10.419, 7.529], [8.582, 4.073, 0.853], [7.397, 4.394, 8.695], [9.912, 8.486, 7.266], [10.056, 6.326, 8.411], [2.164, 8.713, 1.466], [10.1, 5.46, 4.311], [2.783, 6.413, 1.317], [9.145, 0.917, 2.514], [4.135, 7.548, 3.424], [6.785, 10.319, 7.468], [10.323, 0.65, 7.252], [0.98, 3.868, 7.839], [7.362, 4.766, 4.795], [9.491, 7.803, 4.149], [0.939, 0.933, 1.872], [8.78, 9.847, 9.435], [7.191, 3.696, 2.706], [0.859, 2.84, 3.385], [4.078, 1.674, 6.106], [7.637, 2.002, 9.102], [9.54, 3.454, 9.02], [1.873, 5.345, 6.05], [5.316, 6.516, 9.079], [3.51, 8.159, 9.368], [4.549, 1.205, 3.58]]}}, "structure_relaxed_by_dft": {"cubic_cell_side_angstrom": 10.514, "positions_angstrom": {"Al": [[1.174, 7.151, 1.189], [3.439, 0.527, 4.782], [10.171, 4.072, 0.163], [8.838, 5.159, 5.564], [6.518, 6.381, 0.012], [8.784, 8.455, 5.573], [8.59, 0.921, 4.099], [7.295, 0.334, 9.047], [4.628, 3.452, 5.917], [8.835, 8.656, 0.321], [4.728, 3.779, 0.669], [10.198, 9.874, 8.406], [3.846, 8.074, 1.828], [4.673, 0.628, 0.68], [2.922, 9.746, 9.019], [1.166, 4.558, 4.395], [1.498, 10.117, 0.636]], "B": [[3.911, 1.15, 7.399], [1.907, 4.026, 6.788], [10.171, 3.823, 7.781], [10.148, 0.345, 1.904], [2.955, 5.347, 2.235], [0.998, 2.052, 4.723], [9.916, 0.678, 5.991], [6.538, 9.148, 6.884], [9.61, 7.162, 7.436], [6.755, 3.912, 3.972], [7.423, 4.181, 1.46], [0.901, 2.383, 2.101], [3.745, 8.072, 4.63], [6.52, 4.571, 7.628], [3.778, 3.287, 8.545], [6.311, 9.599, 1.033], [8.086, 3.254, 8.968], [3.188, 5.855, 5.604], [5.834, 6.906, 7.793], [10.018, 6.726, 3.561], [5.708, 1.697, 3.924], [4.484, 7.401, 9.815], [10.456, 6.579, 9.679]], "O": [[10.462, 6.732, 2.31], [4.103, 1.942, 8.515], [5.914, 3.537, 7.087], [0.489, 5.584, 10.427], [7.481, 9.137, 1.414], [4.137, 4.982, 5.266], [9.192, 10.216, 5.294], [6.324, 4.799, 0.777], [7.097, 8.714, 5.747], [1.744, 0.918, 4.693], [3.691, 9.383, 4.904], [6.133, 10.366, 10.327], [6.916, 1.118, 4.048], [5.752, 8.225, 7.608], [10.003, 1.767, 5.081], [10.189, 9.738, 1.16], [7.99, 7.169, 10.312], [6.38, 5.881, 7.134], [0.004, 7.79, 10.312], [3.826, 4.371, 1.989], [9.384, 4.004, 6.718], [4.0, 4.057, 9.603], [5.212, 2.185, 0.939], [1.17, 9.901, 9.337], [3.251, 3.75, 7.295], [5.039, 9.631, 1.662], [3.116, 0.203, 0.019], [0.79, 3.133, 1.024], [5.039, 7.359, 0.58], [5.693, 3.081, 4.401], [3.282, 7.203, 5.624], [8.857, 6.709, 6.402], [1.477, 3.192, 5.541], [2.148, 5.375, 3.315], [3.473, 10.408, 7.55], [8.611, 4.118, 0.869], [7.399, 4.424, 8.698], [9.841, 8.512, 7.283], [10.061, 6.342, 8.402], [2.149, 8.711, 1.46], [10.107, 5.457, 4.322], [2.787, 6.417, 1.329], [9.163, 0.963, 2.503], [4.129, 7.564, 3.429], [6.759, 10.352, 7.481], [10.291, 0.668, 7.254], [0.996, 3.868, 7.858], [7.381, 4.737, 4.797], [9.457, 7.794, 4.134], [0.954, 0.951, 1.849], [8.764, 9.881, 9.442], [7.178, 3.692, 2.693], [0.87, 2.844, 3.394], [4.105, 1.647, 6.108], [7.642, 2.032, 9.123], [9.548, 3.486, 9.043], [1.901, 5.336, 6.056], [5.319, 6.515, 9.076], [3.483, 8.129, 9.375], [4.527, 1.183, 3.576]]}}, "run_times": ["melt and quench on the learned potential PET-MAD-S 1.6 (with VASP's single points, to correct its pressure), 6 runs (100 atoms): 2,994 to 3,228 s each on 4 vCPUs (Intel Xeon).", "r²SCAN+rVV10 relaxation in VASP, 6 runs (100 atoms): 191 to 1,300 s each on 16 vCPUs (AMD EPYC, Intel Xeon).", "r²SCAN response to a field in VASP, 4 runs (100 atoms): 450 to 1,286 s each on 16 vCPUs (AMD EPYC, Intel Xeon).", "r²SCAN+rVV10 force constants in VASP, 4 runs (100 atoms): 385 to 506 s each on 16 vCPUs (AMD EPYC, Intel Xeon).", "r²SCAN+rVV10 elastic constants in VASP, 5 runs (100 atoms): 540 to 715 s each on 16 vCPUs (AMD EPYC, Intel Xeon).", "HSE06 levels in VASP, 4 runs (100 atoms): 69 to 114 s each on 16 vCPUs (AMD EPYC, Intel Xeon).", "r²SCAN optical spectrum in VASP, 4 runs (100 atoms): 310 to 778 s each on 16 vCPUs (AMD EPYC, Intel Xeon).", "r²SCAN+rVV10 elastic constants in VASP, with no result: 636 s on 16 vCPUs (Intel Xeon)."]}